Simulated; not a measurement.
{"subject": "Segregation of Cl to the coincidence interface of Rh(111) with bcc Ta(110)", "series": ["Guests at the coincidence interface of Rh(111) with bcc Ta(110), in which the guest changes", "Cl at the interfaces of Rh (fcc), in which the other material or the faces that meet changes"], "method": "Plane-wave PAW r²SCAN, at a cutoff of 450 eV, with no spin–orbit coupling, zero-point energy or entropy. The periodic cell has 124 sites and one guest for every 0.75 nm² of the interface, 8.1 Å from its images. Its size is fixed, and its second interface, whose atoms are held, is 15.5 Å away across the Rh. The learned potential PET-MAD proposed forms at the interface from 72 starts. r²SCAN relaxed 8 of those forms, mostly the likeliest to be lowest. The perfect crystal, in a cell of 108 sites, was searched likewise. The starts had the guest both on sites and in holes, and an atom that it replaces goes to the perfect crystal. A guest beside a vacancy wasn't tried, and a large one may lie lower there. Nor was it tried on the sites of the Ta or inside that, where it may lie lower. Relaxations ran to 0.015 eV/Å, looser than the program's default, on 5 k-points with a Gaussian smearing of 0.25 eV. Each energy is a single point on 32 k-points, at a smearing of 0.15 eV, with a search for lower electronic states, extrapolated to no smearing. In those the program solves a few k-points and interpolates to the rest, which isn't its default, and the search's trials take a coarser mesh. The other cells' meshes are about as dense. The other methods are such single points on r²SCAN's lowest structures, scaled to their own volume of Rh: PBEsol (390 eV, lengths × 0.9943) and RPBE (390 eV, lengths × 1.0142). Neighbours are an element's atoms up to 1.25 times as far as its nearest. A segregation energy is a form's energy less that of the guest's lowest form in the perfect crystal, so a negative one means that the interface binds it. Whether the guest would dissolve or precipitate isn't tested.", "known_errors": "In our tests on 6 cases at interfaces, twice the area moved the lowest segregation energy by 0.04 eV on average (8% of the mean size, and at most 0.11 eV), and the change in the work of separation by 0.07 eV on average (8% of the mean size, and at most 0.18 eV). Harder searches on other potentials found a form over 0.05 eV lower, in the bulk or at the interface, in none of 20 random cases, and on the faces in 4 of 20. None of those tests had a compound wire or SiO2. ", "lab_check": "Too few measurements could be compared to pass or fail our segregation energies at interfaces. Against the only one, a loosely measured enthalpy at Al's interface with Al₂O₃, r²SCAN bound the guest too weakly, by 57% of the measured size.", "clean_interface": {"method": "r²SCAN", "surface_cells_of_wire_and_partner": [6, 5], "angle_between_their_shortest_lattice_vectors_deg": 19.5, "wire_strain_percent": 0, "partner_principal_strains_percent": [-0.4, -2.4], "wire_thickness_A": 15.5, "partner_thickness_A": 9.3, "wire_atoms_in_a_full_layer": 12, "wire_atoms_added_at_the_interface": 0, "wires_outer_layers": [{"atoms": 12, "spacing_from_the_partners_first_layer_A": 2.26}], "pairs_across_the_interface": {"Rh-Ta": {"shortest_A": 2.46, "within_3.74_A": {"pairs_per_nm2": 56.0, "mean_A": 2.99}}}, "work_of_separation_J_m2": 5.4, "work_of_parting_one_layer_within_the_wire_J_m2": 3.47, "found_by": "learned potentials' searches over translations and the number of the wire's atoms, with the lowest forms relaxed in r²SCAN. The orientation and termination were chosen, and the interface was kept sharp."}, "in_the_perfect_crystal": [{"form": "in place of Rh", "r²SCAN": {"site_without_the_guest": {"neighbours": "12 Rh at a mean 2.69 Å", "Voronoi_volume_A3": 13.7}, "guest_off_that_site_A": 0.48, "guest_to_neighbours_A": {"Rh": [2.37, 2.37, 2.41, 2.74, 2.74, 2.78, 2.78, 2.82, 2.82]}, "guest_Voronoi_volume_A3": 14.3, "largest_move_of_the_host_A": 0.08, "guest_Bader_charge_e": -0.4}}], "at_the_interface": [{"form": "in place of Rh, 1.2 Å from the plane", "such_places_per_nm2": 2.67, "r²SCAN": {"site_without_the_guest": {"neighbours": "1 Ta at a mean 2.46 Å and 9 Rh at a mean 2.68 Å", "Voronoi_volume_A3": 14.3}, "guest_off_that_site_A": 0.54, "guest_to_neighbours_A": {"Rh": [2.3, 2.41, 2.45, 2.64], "Ta": [2.43, 2.83]}, "guest_Voronoi_volume_A3": 14.5, "largest_move_of_the_host_A": 0.18, "guest_Bader_charge_e": -0.58, "segregation_energy_eV": -0.82}}, {"form": "in place of Rh, 1.2 Å from the plane", "such_places_per_nm2": 2.67, "r²SCAN": {"site_without_the_guest": {"neighbours": "2 Ta at a mean 2.75 Å and 9 Rh at a mean 2.69 Å", "Voronoi_volume_A3": 14.3}, "guest_off_that_site_A": 0.57, "guest_to_neighbours_A": {"Rh": [2.31, 2.35, 2.49, 2.7], "Ta": [2.43, 2.71]}, "guest_Voronoi_volume_A3": 14.6, "largest_move_of_the_host_A": 0.2, "guest_Bader_charge_e": -0.59, "segregation_energy_eV": -0.72}}, {"form": "in place of Rh, 1.1 Å from the plane", "such_places_per_nm2": 2.67, "r²SCAN": {"site_without_the_guest": {"neighbours": "3 Ta at a mean 2.88 Å and 9 Rh at a mean 2.71 Å", "Voronoi_volume_A3": 14.5}, "guest_off_that_site_A": 0.51, "guest_to_neighbours_A": {"Rh": [2.3, 2.32, 2.8], "Ta": [2.41, 2.8, 2.9]}, "guest_Voronoi_volume_A3": 14.9, "largest_move_of_the_host_A": 0.16, "guest_Bader_charge_e": -0.61, "segregation_energy_eV": -0.5}}, {"form": "in place of Rh, 1.1 Å from the plane (the roomiest site)", "such_places_per_nm2": 2.67, "r²SCAN": {"site_without_the_guest": {"neighbours": "1 Ta at a mean 2.47 Å and 9 Rh at a mean 2.72 Å", "Voronoi_volume_A3": 14.6}, "guest_off_that_site_A": 0.45, "guest_to_neighbours_A": {"Rh": [2.28, 2.4, 2.58, 2.65], "Ta": [2.43, 3.02]}, "guest_Voronoi_volume_A3": 14.7, "largest_move_of_the_host_A": 0.21, "guest_Bader_charge_e": -0.58, "segregation_energy_eV": -0.49}}, {"form": "in place of Rh, 3.4 Å from the plane (the tightest site)", "such_places_per_nm2": 2.67, "r²SCAN": {"site_without_the_guest": {"neighbours": "12 Rh at a mean 2.69 Å", "Voronoi_volume_A3": 13.8}, "guest_off_that_site_A": 0.53, "guest_to_neighbours_A": {"Rh": [2.32, 2.42, 2.51, 2.52, 2.72, 2.85, 2.87]}, "guest_Voronoi_volume_A3": 14.5, "largest_move_of_the_host_A": 0.19, "guest_Bader_charge_e": -0.42, "segregation_energy_eV": -0.49}}, {"form": "in place of Rh, 1.1 Å from the plane", "such_places_per_nm2": 2.67, "r²SCAN": {"site_without_the_guest": {"neighbours": "9 Rh at a mean 2.70 Å and 3 Ta at a mean 2.81 Å", "Voronoi_volume_A3": 14.2}, "guest_off_that_site_A": 0.53, "guest_to_neighbours_A": {"Rh": [2.38, 2.39, 2.42, 2.79], "Ta": [2.46, 2.62]}, "guest_Voronoi_volume_A3": 14.6, "largest_move_of_the_host_A": 0.2, "guest_Bader_charge_e": -0.61, "segregation_energy_eV": -0.34}}], "lowest_form": {"segregation_energy_eV": {"r²SCAN": -0.82, "PBEsol": -0.9, "RPBE": -0.73}, "agreement": "The methods agree on the sign. In r²SCAN, PBEsol and RPBE the interface binds the guest. They span 0.17 eV, or 19% of the largest."}, "cohesion": {"method": "The cell is parted between its two materials by 13 Å of vacuum, with a dipole correction, and relaxed. The change in the work of separation is the guest's energy on the faces less that in its lowest form at the interface (Rice and Wang's measure), so a positive one strengthens it and a negative one embrittles it. This is ideal brittle parting, with no plasticity, and it matters only as far as the guest gathers there. r²SCAN relaxed 3 of the potential's forms on the faces. The two materials stay joined at the cell's second interface.", "lab_check": "This sort missed its lab check, of the sign of a guest's effect on adhesion. With the guest in the lowest form that counted on either face, r²SCAN (in some cases r²SCAN+rVV10) had the right sign in 12 of 13 cases where it lowers a measured adhesion, and in 6 of 11 where it raises one (3 of 11 before we found values on oxides' faces unsound, and stopped counting them). With the guest kept on the wire's face those were 9 of 13 and 9 of 11. Most of the measurements are loose, and a bare face can be far more reactive than a real one.", "doubts": ["Some of these results are doubtful; see the notes after them."], "with_the_guest_on_the_face_of_the_wire": {"form": "added, 1.9 Å beyond the outermost plane of the face of Rh", "r²SCAN": {"guest_to_neighbours_A": {"Rh": [2.43, 2.43, 2.44]}, "largest_move_of_the_host_A": 0.07, "guest_Bader_charge_e": -0.42, "change_in_work_function_eV": -0.01, "segregation_energy_eV": -4.97}, "change_in_work_of_separation_eV_per_guest": {"r²SCAN": -4.16, "PBEsol": -3.99, "RPBE": -3.99}}, "with_the_guest_on_the_face_of_the_other_material": {"form": "added, 1.9 Å beyond the outermost plane of the face of Ta", "r²SCAN": {"guest_to_neighbours_A": {"Ta": [2.53, 2.53, 2.72]}, "largest_move_of_the_host_A": 0.11, "guest_Bader_charge_e": -0.72, "change_in_work_function_eV": -0.21}}, "notes_on_the_results": {"doubts": ["In r²SCAN, on the faces, the cell without the guest is magnetic, which may be an artefact.", "The clean Rh parts more easily within itself, so this isn't where the joint would break, and its own atoms may also gain by staying on the other face."]}}, "structure": {"about": "The lowest form at the interface, relaxed in r²SCAN, in Å, from the guest outwards. The interface is normal to z.", "cell": [[-4.031, 6.982, 0.0], [-6.718, -6.982, 0.0], [-1.686, 0.512, 24.852]], "atoms": "Cl 0.00 0.00 0.00; Rh 1.18 -1.97 0.05; Rh -1.68 -1.74 -0.03; Ta -0.59 1.13 2.07; Rh 2.37 0.63 -0.11; Rh -0.33 -1.04 -2.41; Ta -0.05 -1.72 2.24; Rh 1.02 1.34 -2.38; Rh 0.94 2.93 -0.01; Rh -3.03 0.62 -0.12; Rh -1.68 1.30 -2.38; Rh -1.68 2.76 -0.14; Ta 2.46 -0.40 2.19; Rh 2.35 -1.01 -2.33; Ta -2.99 -0.37 2.19; Ta 1.93 2.43 2.20; Rh -3.01 -0.99 -2.34; Rh -0.43 -4.13 -0.04; Rh 0.99 -3.37 -2.32; Rh -0.37 3.63 -2.33; Rh -1.70 -3.33 -2.34; Ta -2.43 -3.09 2.17; Ta -1.04 3.84 2.15; Rh 3.72 1.30 -2.36; Ta 0.91 0.39 4.49; Rh 3.65 2.82 -0.08; Rh -4.27 -1.81 -0.07; Rh 1.02 -0.25 -4.54; Rh -1.68 -0.25 -4.54; Rh 2.34 3.63 -2.31; Ta -1.51 -1.02 4.56; Rh -0.33 2.08 -4.54; Ta 0.60 -4.53 2.18; Rh 5.06 0.46 -0.18; Rh -0.30 5.21 -0.07; Rh -0.34 -2.58 -4.53; Ta -2.01 1.77 4.53; Ta 1.46 -2.41 4.54; Rh 2.36 2.08 -4.54; Ta 0.40 3.17 4.55; Rh 2.35 -2.58 -4.52; Rh 3.70 -0.26 -4.53; Ta 1.29 5.30 2.17; Ta 3.35 1.77 4.54; Ta -0.94 -3.80 4.56; Rh -3.03 -2.58 -4.53; Ta 3.88 -1.02 4.54; Rh -0.35 -5.67 -2.34; Rh -4.36 -0.25 -4.53; Ta -4.46 0.39 4.54; Rh 1.01 4.39 -4.53; Ta -3.93 -2.40 4.53; Rh 1.03 5.93 -2.36; Ta -1.91 -5.82 2.17; Rh -0.33 0.52 -6.73; Rh 1.01 -4.90 -4.55; Rh -1.68 -4.90 -4.53; Ta -0.55 1.09 6.89; Rh 1.01 -1.81 -6.72; Ta -0.03 -1.70 6.87; Rh 2.35 0.52 -6.73; Rh -1.68 -1.81 -6.73; Ta 2.39 -0.31 6.88; Rh 1.01 2.85 -6.73; Rh -3.02 0.52 -6.72; Rh -1.67 2.85 -6.73; Ta -2.98 -0.30 6.88; Ta 1.87 2.49 6.88; Rh 3.70 -1.81 -6.72; Rh -0.33 -4.13 -6.72; Ta -2.42 -3.11 6.89; Ta -1.08 3.87 6.89; Ta -3.50 2.49 6.89; Rh 3.70 2.85 -6.72; Rh 5.04 0.52 -6.72; Ta 1.31 5.28 6.87; Rh 2.35 5.17 -6.72; Rh -0.33 -1.04 -8.91; Rh 1.01 1.29 -8.91; Rh -1.68 1.29 -8.91; Ta -1.89 -5.89 6.90; Rh 2.36 -1.04 -8.91; Ta 0.95 0.34 9.26; Ta -1.57 -0.96 9.22; Rh -3.02 -1.04 -8.91; Rh 1.01 -3.36 -8.91; Rh -0.32 3.62 -8.92; Ta -2.03 1.86 9.25; Ta 1.44 -2.40 9.26; Rh -1.67 -3.37 -8.92; Rh 3.70 1.29 -8.91; Ta 0.43 3.17 9.26; Rh 2.36 3.62 -8.91; Ta 3.35 1.86 9.25; Ta -0.92 -3.81 9.26; Ta -4.43 0.34 9.26; Rh 5.04 -1.04 -8.91; Ta -3.93 -2.40 9.26; Rh -0.34 -5.69 -8.91; Ta -0.22 6.02 9.22; Rh 1.02 -0.29 -11.10; Rh -1.70 -0.26 -11.08; Rh -0.33 2.04 -11.10; Rh -0.31 -2.59 -11.13; Rh 2.34 2.09 -11.08; Rh -0.56 -1.35 11.45; Rh 0.64 1.08 11.58; Rh 2.39 -2.62 -11.10; Rh 3.68 -0.26 -11.08; Rh 2.07 -1.27 11.49; Rh -2.02 0.92 11.54; Rh -2.99 -2.62 -11.10; Rh -4.35 -0.29 -11.10; Rh -0.74 3.37 11.48; Rh 1.03 4.39 -11.13; Rh -3.31 -1.27 11.49; Rh 3.36 0.92 11.54; Rh 0.69 -3.69 11.48; Rh 2.03 3.29 11.48; Rh 1.00 -4.90 -11.08; Rh -2.08 -3.62 11.48; Rh -1.68 -4.94 -11.10; Rh -4.74 1.08 11.58; Rh 0.78 5.63 11.45"}, "run_times": ["relaxations with the learned potential PET-MAD, which propose the guest's sites, 3 runs (108 to 124 atoms): 111 to 301 s each on 16 vCPUs (AMD EPYC, Intel Xeon).", "r²SCAN relaxation, 15 runs (108 to 125 atoms): 100 to 1,554 s each on 8 vCPUs (AMD EPYC, Intel Xeon).", "r²SCAN single point, with a search for lower electronic states, in the DFT code, 10 runs (108 to 125 atoms): 33 to 120 s each on one H200.", "r²SCAN single point, with a search for lower electronic states, in the DFT code (108 atoms): 35 s on one H100.", "PBEsol stresses of the perfect crystal, for its lattice, in the DFT code (1 atoms): 6 s on 16 vCPUs (AMD EPYC).", "PBEsol single point, with a search for lower electronic states, in the DFT code, 7 runs (108 to 125 atoms): 20 to 35 s each on one H200.", "RPBE stresses of the perfect crystal, for its lattice, in the DFT code (1 atoms): 5 s on 16 vCPUs (AMD EPYC).", "RPBE single point, with a search for lower electronic states, in the DFT code (108 atoms): 22 s on one H100.", "RPBE single point, with a search for lower electronic states, in the DFT code, 6 runs (108 to 125 atoms): 19 to 40 s each on one H200.", "r²SCAN single point, with a search for lower electronic states, in the DFT code (124 atoms): 787 s on 16 vCPUs (AMD EPYC).", "r²SCAN relaxation, in which at least one calculation stopped for want of memory, 5 runs: 571 to 2,816 s each on 8 vCPUs (AMD EPYC, Intel Xeon).", "r²SCAN relaxation, 3 runs (124 to 125 atoms): 15 to 25 s each on one H200.", "r²SCAN relaxation, 2 runs (124 to 125 atoms): 419 to 764 s each on 16 vCPUs (Intel Xeon).", "r²SCAN single point, with a search for lower electronic states, in the DFT code (125 atoms): 2,734 s on 32 vCPUs (AMD EPYC).", "PBEsol single point, with a search for lower electronic states, in the DFT code (125 atoms): 38 s on one H100.", "RPBE single point, with a search for lower electronic states, in the DFT code, in which at least one calculation stopped for want of memory: 869 s on 16 vCPUs (Intel Xeon).", "RPBE single point, with a search for lower electronic states, in the DFT code (125 atoms): 566 s on 32 vCPUs (AMD EPYC)."]}